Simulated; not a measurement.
{"formula": "LaRu2SiP", "space_group": "I4mm", "property": "optical response and colour of a metal", "method": {"name": "r²SCAN", "program": "dft", "known_error": "In our tests on 21 metals, its reflectance near 633 nm missed the measured one by 4 percentage points in the median, but by 19 to 28 in copper, TiN and AuAl₂, and in an earlier test by 38 in VN."}, "notes": ["The spectrum is that of independent particles, without local fields or spin–orbit coupling. The free electrons' damping isn't calculated, but taken as 0.1 eV. The transitions between bands are smeared by 0.1 eV, and their lifetimes, which would smooth peaks and dips, are left out.", "A reflectance is a flat surface's at normal incidence, and the colour is that of its mirror reflection in daylight. They and ε are means over polarisations. The film is free-standing and has that mean ε, and the sunlight is AM1.5G. The sphere is far smaller than the wavelength, and a value for a range is a mean over photon energy. The dip is the lowest clear local minimum from 390 to 750 nm, and its place is only rough.", "r²SCAN misplaces the f levels of La, so the transitions from or to them are unreliable.", "The lowest plasmon is taken as the first energy at which ε₁ rises through zero with an ε₂ under 2, or under 5 if that zero is sharp. The strongest peak of energy loss can lie far higher. Over 8 eV ε₁ often grazes zero, so the plasmon can be many eV wide, and another zero could have counted. Its energy hasn't been tested against measurement."], "values": {"unscreened_plasma_energy_of_free_electrons_eV": 4.03, "least_unscreened_plasma_energy_over_polarisations_eV": 3.28, "polarisation_of_plasmon_and_onset": "along c", "lowest_plasmon_eV": 16.01, "interband_onset_eV": null, "reflectance_percent": {"450 nm": 40, "550 nm": 46, "633 nm": 42, "650 nm": 41}, "permittivity_at_633_nm": {"ε1": 8.1, "ε2": 13}, "dip_in_reflectance": {"wavelength_nm": 690, "reflectance_percent": 41}, "interband_ε2": {"0.5 eV": 18, "0.75 eV": 23, "1 eV": 21, "1.25 eV": 13, "1.5 eV": 13, "2 eV": 13, "3 eV": 12, "5 eV": 9.8}, "colour_CIELAB": {"L*": 72, "a*": -5, "b*": 4, "C*": 6}, "sunlight_absorbed_by_an_opaque_piece_percent": 52, "daylight_through_a_10_nm_film_percent": 28, "width_of_hyperbolic_range_eV": 0.0, "absorption_of_a_small_sphere_in_water_um2_per_um3": {"400 to 700 nm": 14, "700 to 1350 nm": 7.6}, "mean_interband_ε2_from_800_to_2500_nm": 18}, "structure": {"cell": {"a": 4.149, "c": 10.145}, "sites": [["La", "2a", 0, 0, 0], ["Ru", "4b", 0, 0.5, 0.2443], ["Si", "2a", 0, 0, 0.3578], ["P", "2a", 0, 0, 0.6372]], "relaxed_in": "r²SCAN", "starting_structure": "a calculated one from the Open Quantum Materials Database"}, "ground_state": {"method": "r²SCAN", "program": "dft", "energy_above_hull_meV_per_atom": 0, "magnetic_order": "none"}, "notes_on_the_results": {"notes": ["The free electrons' plasma energy is 4.03 eV (3.3 across c and 5.2 along c). The plasmon is given for light polarised along c, where the crystal conducts best. That polarisation's ε₁ first rises through zero at 1.66 eV, but with an ε₂ of 8.0 that is too damped to count as a plasmon. The lowest zero that is sharp, or has little loss, is the plasmon at 16.01 eV.", "Up to 8 eV, the mean ε₂ of the transitions between bands has local peaks of 24 at 0.8 eV, 17 at 2.3 eV and 12 at 4.6 eV. For light polarised along c, the ε₂ of the transitions between bands is already over 1 at 0.3 eV, the lowest energy that is looked at, so no onset is given. A clear window, in which it stays under 1 just above the plasmon, is looked for only where the plasmon lies under 5 eV.", "At 633 nm, depending on the polarisation, it reflects 44% across c and 38% along c, a contrast of 6 points.", "The absorption of a small sphere of it in water has no strong, clear peak between 0.5 and 5 eV, but rises to 39 μm² per μm³ by 5 eV. The sphere's plasmon needs ε₁ near −3.5 and a small ε₂.", "From 0.57 eV to 1.65 eV, ε₁ is negative for one polarisation and positive for another, and that is the widest of several such stretches. But to count as hyperbolic it has to be larger in size than ε₂ in both, and no such range is 0.05 eV wide. Within that stretch it comes nearest at 1.42 eV, where ε is 9.8 + 15i across c and −5.1 + 7.7i along c."]}, "run_times": {"this_property": ["r²SCAN single point with independent-particle optics (5 atoms, 864 k-points, 76 bands, k·p interpolation between the k-points): 63 s on 4 vCPUs (AMD EPYC)."]}}